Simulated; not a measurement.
{"material": "Pnma PtGe(101) on R-3m Bi₃Se₄(0001)", "family": "joints between two conductors", "design": {"substrate": "Bi3Se4", "film": "PtGe", "fit": 1}, "method": "One abrupt interface between two stoichiometric slabs in vacuum, at 0 K, with the film strained to the substrate. Indices are on the axes of each space group's standard setting. Each crystal was relaxed beforehand in r²SCAN+rVV10 in VASP. The learned potential PET-MAD ranked its faces and endings, and with D3 chose the arrangement, and but for magnetic metals and some other magnets set the film's thinning and inner displacements and each slab's far face, which DFT holds as they are. r²SCAN+rVV10 in our DFT code (PAW, 480 eV, dipole correction) relaxed up to 6 Å on each side of the interface, and the same atoms of each slab alone, for up to three pairs of endings. The values are those of the pair with the highest work of separation less the cost of its two cuts, which is the potential's less what the bare slabs gain in DFT.", "check_against_measurements": {"summary": "The works were compared with published values for 30 pairs. The 6 pairs of solid elements, whose values rest on estimated surface energies, were 0.27 J/m² off (root mean square), but the 24 of a metal on a carbide, nitride or boride, mostly measured as liquid drops and then raised by 28% (the median by which the solid metals' calculated surface energies exceed their liquids' measured surface tensions), were 1.3 J/m² too high on average, and their differences hardly beat predicting none (1.15 against 1.26 J/m²). The work functions of 41 faces, nearly all of elements, were 0.31 eV off, and 0.11 eV too low on average. Works between other compounds, and the distance, are unchecked. About a fifth of the library was added after this comparison: most of its magnets, ordered alloys and semimetals, every crystal of over 24 atoms, and those with Pr, Nd or a noble gas.", "properties": {"work of separation": {"bar": "missed, with an error in a change of 1.18 J/m², against a bar of 0.45 and 1.44 for predicting no change", "least_change_taken_as_resolved": "1.45 J/m²"}, "contact potential": {"bar": "missed, with an error in a change of 0.41 eV, against a bar of 0.30 and 0.82 for predicting no change", "least_change_taken_as_resolved": "0.45 eV"}}}, "warnings": ["Nothing tests how far the two crystals would react in time, or whether this interface could be grown. Other faces, endings or oxygen contents can give very different values."], "caution": "Some of these results are doubtful; see the notes after them.", "substrate": {"formula": "Bi3Se4", "space_group": "R-3m", "lattice_lengths_A": [4.327, 4.327, 37.874], "face": "(0001)", "cells_in_the_ending": 1, "outer_planes_before_relaxing": "Se, Bi at 1.4 Å", "on_the_relaxed_bare_face": "each element's outermost atom lies at a depth of 0.0 Å for Se and 1.4 Å for Bi", "bare_work_function_eV": 4.68}, "film": {"formula": "PtGe", "space_group": "Pnma", "lattice_lengths_A": [5.757, 3.713, 6.092], "face": "(101)", "cells_in_the_ending": 1, "outer_planes_before_relaxing": "Pt₂Ge, Ge at 0.9 Å, Ge at 1.7 Å, Pt₂Ge at 2.5 Å", "on_the_relaxed_bare_face": "each element's outermost atom lies at a depth of 0.0 Å for Ge and 0.2 Å for Pt", "note": "The lattice lengths are the unstrained crystal's, and the bare levels the strained film's.", "bare_work_function_eV": 4.96}, "fit": "2 cells of PtGe(101) on 4 of Bi₃Se₄(0001), with [010] along [10-10], in 64.9 Å² and 76 atoms; the film is strained by +3.2% and +0.9% in the plane and −1.4% along its normal", "values": {"work_of_separation_J_per_m2": 1.11, "shortest_distance_across_A": 2.54, "contact_potential_eV": 0.28}, "standard_errors": {}, "definitions": {"work_of_separation_J_per_m2": "The energy to part the interface into two relaxed slabs, with the film still strained.", "shortest_distance_across_A": "The shortest distance between an atom of the substrate and one of the film.", "contact_potential_eV": "The film's work function less the substrate's, on the bare faces that join."}, "search": ["the learned potential PET-MAD, with D3's dispersion, relaxed 32 placings of 2 pairs of endings, and has a work of separation of 1.17 J/m² for this one", "Bi₃Se₄ ends, before relaxing and in one cell of its face, in Se, Bi at 1.4 Å", "PtGe ends, before relaxing and in one cell of its face, in Pt₂Ge, Ge at 0.9 Å, Ge at 1.7 Å, Pt₂Ge at 2.5 Å"], "other_endings": ["in the same DFT with PtGe ending in Ge, Pt₂Ge at 0.8 Å, Pt₂Ge at 2.5 Å, which ranks 0.42 J/m² behind: contact potential +0.41 eV and work of separation 0.71 J/m², with a bare work function of 5.09 eV for PtGe and Pt–Se nearest across (its joined cell's furthest atom, of Bi, moved 2.60 Å; less sure, for a rearranged joined cell and the start of a reaction or of mixing)"], "bonding": "shortest distance across 2.54 Å (Pt–Se, the film's atom first); contacts within 1.17 times their covalent radii and 0.7 Å of both atoms' shortest: Pt–Se 6.2 per nm² at 2.54–2.78 Å, Pt–Bi 3.1 per nm² at 2.71–2.79 Å", "structure": {"cell_A": [[0.0, 7.495, 0.0], [-8.654, 0.0, 0.0], [0.0, 0.0, 38.4]], "symbols": "Se Bi Se Bi Se Bi Se Se Bi Se Bi Se Bi Se Se Bi Se Bi Se Bi Se Se Bi Se Bi Se Bi Se Pt Pt Ge Ge Ge Ge Pt Pt Pt Pt Ge Ge Ge Ge Pt Pt Pt Pt Ge Ge Ge Ge Pt Pt Pt Pt Ge Ge Ge Ge Pt Pt Pt Pt Ge Ge Ge Ge Pt Pt Pt Pt Ge Ge Ge Ge Pt Pt", "substrate_atoms": 28, "positions_from_the_learned_potential_A": [[-2.17, 3.75, 7.58], [-4.33, 2.5, 8.98], [-2.16, 1.25, 10.96], [-4.33, -0.0, 12.59], [-4.32, 2.46, 14.19], [-2.15, 1.28, 16.4], [-4.36, 7.48, 17.61], [-4.33, 0.0, 7.58], [-6.49, 6.25, 8.98], [-4.33, 5.0, 10.96], [-6.49, 3.75, 12.59], [-6.5, 6.25, 14.09], [-4.35, 5.01, 16.05], [-6.53, 3.75, 17.08], [-6.49, 3.75, 7.58], [-8.65, 2.5, 8.98], [-6.49, 1.25, 10.96], [0.0, 0.0, 12.59], [-0.02, 2.45, 14.13], [-6.67, 1.21, 16.24], [-0.1, 0.34, 18.18], [-0.0, 0.0, 7.58], [-2.16, 6.25, 8.98], [-0.0, 5.0, 10.96], [-2.16, 3.75, 12.59], [-2.11, 6.33, 14.23], [-0.54, 4.03, 18.13], [-3.31, 3.52, 18.08], [-7.79, 5.83, 30.59], [-3.56, 0.21, 30.59], [-6.12, 0.21, 30.82], [-1.02, 0.21, 30.19], [-3.31, 5.83, 29.13], [-6.9, 5.83, 28.36], [-0.85, 5.82, 28.28], [-5.21, 0.21, 28.23], [-3.29, 5.83, 26.64], [-7.66, 0.2, 26.66], [-1.54, 0.21, 26.59], [-5.07, 0.19, 25.81], [-7.39, 5.83, 25.0], [-2.26, 5.83, 24.25], [-4.82, 5.81, 24.15], [-0.5, 0.21, 24.21], [-7.34, 5.83, 22.56], [-3.02, 0.19, 22.59], [-5.58, 0.19, 22.41], [-0.45, 0.22, 21.75], [-2.74, 5.85, 20.75], [-6.31, 5.75, 20.13], [-0.22, 5.85, 20.11], [-4.63, 0.15, 20.12], [-7.79, 2.09, 30.59], [-3.56, 3.96, 30.59], [-6.12, 3.96, 30.82], [-1.02, 3.95, 30.19], [-3.31, 2.08, 29.13], [-6.9, 2.08, 28.36], [-0.85, 2.07, 28.28], [-5.21, 3.96, 28.23], [-3.29, 2.08, 26.64], [-7.66, 3.95, 26.66], [-1.54, 3.95, 26.59], [-5.07, 3.94, 25.81], [-7.39, 2.08, 25.0], [-2.27, 2.07, 24.24], [-4.83, 2.07, 24.14], [-0.5, 3.95, 24.19], [-7.32, 2.06, 22.56], [-2.91, 3.95, 22.57], [-5.56, 3.96, 22.48], [-0.44, 3.96, 21.69], [-2.72, 2.02, 20.78], [-6.26, 2.11, 20.16], [-0.18, 2.1, 20.09], [-4.57, 3.96, 20.25]], "relaxed_positions_A": [[-2.17, 3.75, 7.58], [-4.33, 2.5, 8.98], [-2.16, 1.25, 10.96], [-4.33, 0.0, 12.59], [-4.29, 2.45, 14.22], [-2.21, 1.26, 16.39], [-4.39, 7.47, 17.6], [-4.33, 0.0, 7.58], [-6.49, 6.25, 8.98], [-4.33, 5.0, 10.96], [-6.49, 3.75, 12.59], [-6.49, 6.19, 14.11], [-4.35, 5.0, 16.0], [-6.5, 3.67, 17.1], [-6.49, 3.75, 7.58], [-8.65, 2.5, 8.98], [-6.49, 1.25, 10.96], [0.0, 0.0, 12.59], [-0.03, 2.4, 14.16], [-6.71, 1.18, 16.2], [-0.12, 0.37, 18.2], [-0.0, 0.0, 7.58], [-2.16, 6.25, 8.98], [-0.0, 5.0, 10.96], [-2.16, 3.75, 12.59], [-2.12, 6.26, 14.23], [-0.49, 4.06, 18.12], [-3.26, 3.51, 18.03], [-7.81, 5.83, 30.58], [-3.58, 0.21, 30.58], [-6.14, 0.21, 30.81], [-1.04, 0.21, 30.19], [-3.33, 5.83, 29.12], [-6.92, 5.83, 28.35], [-0.87, 5.82, 28.28], [-5.23, 0.21, 28.22], [-3.31, 5.83, 26.63], [-7.68, 0.2, 26.65], [-1.56, 0.2, 26.58], [-5.08, 0.19, 25.8], [-7.41, 5.83, 25.0], [-2.26, 5.83, 24.24], [-4.81, 5.8, 24.14], [-0.5, 0.22, 24.18], [-7.33, 5.85, 22.57], [-3.04, 0.16, 22.56], [-5.59, 0.2, 22.4], [-0.47, 0.24, 21.74], [-2.72, 5.85, 20.72], [-6.3, 5.78, 20.11], [-0.18, 5.86, 20.12], [-4.62, 0.18, 20.12], [-7.81, 2.09, 30.58], [-3.58, 3.96, 30.58], [-6.14, 3.96, 30.81], [-1.04, 3.95, 30.19], [-3.33, 2.08, 29.12], [-6.92, 2.08, 28.35], [-0.87, 2.07, 28.28], [-5.23, 3.96, 28.22], [-3.31, 2.08, 26.63], [-7.68, 3.95, 26.65], [-1.56, 3.95, 26.58], [-5.08, 3.93, 25.8], [-7.41, 2.08, 25.0], [-2.26, 2.07, 24.23], [-4.81, 2.06, 24.14], [-0.49, 3.96, 24.15], [-7.31, 2.08, 22.58], [-2.96, 3.93, 22.53], [-5.56, 3.97, 22.45], [-0.47, 3.97, 21.68], [-2.71, 2.01, 20.77], [-6.26, 2.13, 20.15], [-0.15, 2.12, 20.1], [-4.57, 3.97, 20.21]], "largest_force_eV_per_A": 0.026}, "notes_on_the_results": {"warnings": ["The joined cell has rearranged, moving an atom of Bi in Bi₃Se₄ by 2.2 Å, and another search could end elsewhere.", "The crystals have begun to react or mix, and the values include that. These atoms have lost at least half of their shortest bonds to their own crystal, and are bonded to the other: 1 Bi of Bi₃Se₄ (from Se to Pt)."]}, "run_times": ["structure search with the learned potential PET-MAD and D3 (76 atoms): 156 s on 16 vCPUs (Intel Xeon).", "r²SCAN+rVV10 relaxation of a slab in our DFT code, 5 runs (28 to 76 atoms): 17 to 162 s each on 16 vCPUs (Intel Xeon).", "r²SCAN+rVV10 single point of a slab in our DFT code, 5 runs (28 to 76 atoms): 17 to 153 s each on 16 vCPUs (Intel Xeon)."]}